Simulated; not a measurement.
{"material": "amorphous Sc₀.₇La₀.₃O₁.₅ on 4H-SiC", "family": "amorphous insulators on GaN and silicon carbide", "design": {"channel": "4H-SiC", "host": "Sc", "guest": "La", "share": 0.3, "nitrogen": 0}, "what": "one periodic stack of amorphous Sc₀.₇La₀.₃O₁.₅ and 4H-SiC(0001), with two interfaces", "formula": "La12Sc28C120H24O72Si120", "method": "Quenched from the melt with the learned potential PET-MAD, and partly relaxed in r²SCAN with the channel's inner planes held. The barriers use this stack's line-up, HSE06 edges for the channel, and dielectric-dependent PBE0 edges for the vibrating glass. The channel is two mirrored halves, whose backs are capped with hydrogen and face each other across a gap.", "check_against_measurements": {"summary": "Barriers for holes were compared with 18 photoemission values from three groups, mostly of simple oxides on GaN. A change of insulator within one group's values was 0.63 eV off, against 1.03 eV for predicting no change, but among the metal oxides alone it was hardly better than predicting no change. Barriers for electrons failed the same check (1.6 eV off, no better than no change), and oxynitrides, the interface's own dipole and the other properties are unchecked.", "properties": {"barrier for holes": {"bar": "missed, with an error in a change of 0.63 eV, where 0.5 was allowed and predicting no change gives 1.03", "least_change_taken_as_resolved": "0.65 eV"}}, "failed": {"barrier for electrons": "an error in a change of 1.63 eV, against a bar of 0.50 and 1.60 for predicting no change"}}, "known_limit": "Against 12 measured cases on GaN and SiC, ten of this method's conduction edges were within about 0.8 eV, as often high as low. MgO's was about 3 eV too low, and that of an oxide of Al and Ti 1.5 eV too high. So a change in the barrier for electrons between insulators was no better than predicting none.", "caveats": ["By our own rule, a cell is partly crystallised if its cations' strongest Bragg peak is over half a perfect crystal's. Glassy ones have 0.15 to 0.4 of it, and some lie between.", "The hybrid's gaps of these glasses can miss those of real films by about 2 eV either way. Silica's is 9.9 eV against a measured 8.9 (Afanas'ev and Stesmans, 2000), and MgO's barriers on GaN are 2.3 eV for holes and 0.1 for electrons, against a measured 1.2 and 2.8 (Supardan and colleagues, 2019)."], "quench_ps": 13.8, "partly_crystallised": false, "strongest_bragg_peak_of_the_cations": 0.268, "barriers_ev": {"electrons": 0.387, "holes": 2.215}, "r2scan_gap_at_one_k_point_ev": 2.423, "largest_force_left_ev_angstrom": 0.165, "structure_from_learned_potential": {"lattice_angstrom": [[9.228, 5.328, 0.0], [-9.228, 5.328, 0.0], [0.0, 0.0, 46.222]], "sites_fractional": [["Si", 0.0002, 0.5031, 0.5917], ["Si", 0.169, 0.8346, 0.5924], ["Si", 0.9992, 0.0023, 0.5917], ["Si", 0.1674, 0.3338, 0.5934], ["Si", 0.3341, 0.6705, 0.592], ["Si", 0.3324, 0.1674, 0.5958], ["Si", 0.5001, 0.5018, 0.5945], ["Si", 0.6656, 0.8365, 0.5925], ["Si", 0.5002, 0.0044, 0.5935], ["Si", 0.6669, 0.3373, 0.5935], ["Si", 0.8326, 0.6707, 0.593], ["Si", 0.8323, 0.1704, 0.5922], ["C", 0.1672, 0.6678, 0.5785], ["C", 0.3345, 0.0039, 0.5798], ["C", 0.168, 0.1683, 0.5799], ["C", 0.3342, 0.502, 0.5799], ["C", 0.5002, 0.8374, 0.5794], ["C", 0.4986, 0.3345, 0.5808], ["C", 0.6653, 0.669, 0.5797], ["C", 0.832, 0.0025, 0.579], ["C", 0.666, 0.1705, 0.5794], ["C", 0.8329, 0.5032, 0.5795], ["C", 0.0003, 0.8351, 0.5793], ["C", 0.0008, 0.3352, 0.5794], ["Si", 0.1668, 0.6668, 0.538], ["Si", 0.3338, 0.0013, 0.5389], ["Si", 0.1675, 0.1671, 0.5387], ["Si", 0.3336, 0.5001, 0.5387], ["Si", 0.4999, 0.8341, 0.5384], ["Si", 0.4993, 0.3332, 0.5392], ["Si", 0.6661, 0.6667, 0.5386], ["Si", 0.8329, 0.0003, 0.5382], ["Si", 0.6662, 0.1674, 0.5385], ["Si", 0.8329, 0.5004, 0.5385], ["Si", 1.0, 0.8335, 0.5384], ["Si", 0.0003, 0.3336, 0.5384], ["C", 0.1667, 0.5, 0.5249], ["C", 0.3333, 0.8333, 0.5249], ["C", 0.1667, 1.0, 0.5249], ["C", 0.3333, 0.3333, 0.5249], ["C", 0.5, 0.6667, 0.5249], ["C", 0.5, 0.1667, 0.5249], ["C", 0.6667, 0.5, 0.5249], ["C", 0.8333, 0.8333, 0.5249], ["C", 0.6667, 1.0, 0.5249], ["C", 0.8333, 0.3333, 0.5249], ["C", 0.0, 0.6667, 0.5249], ["C", 0.0, 0.1667, 0.5249], ["Si", 0.1667, 0.5, 0.4839], ["Si", 0.3333, 0.8333, 0.4839], ["Si", 0.1667, 1.0, 0.4839], ["Si", 0.3333, 0.3333, 0.4839], ["Si", 0.5, 0.6667, 0.4839], ["Si", 0.5, 0.1667, 0.4839], ["Si", 0.6667, 0.5, 0.4839], ["Si", 0.8333, 0.8333, 0.4839], ["Si", 0.6667, 1.0, 0.4839], ["Si", 0.8333, 0.3333, 0.4839], ["Si", 0.0, 0.6667, 0.4839], ["Si", 0.0, 0.1667, 0.4839], ["C", 0.1667, 0.6667, 0.4703], ["C", 0.3333, 0.0, 0.4703], ["C", 0.1667, 0.1667, 0.4703], ["C", 0.3333, 0.5, 0.4703], ["C", 0.5, 0.8333, 0.4703], ["C", 0.5, 0.3333, 0.4703], ["C", 0.6667, 0.6667, 0.4703], ["C", 0.8333, 0.0, 0.4703], ["C", 0.6667, 0.1667, 0.4703], ["C", 0.8333, 0.5, 0.4703], ["C", 0.0, 0.8333, 0.4703], ["C", 0.0, 0.3333, 0.4703], ["Si", 0.1667, 0.6667, 0.4294], ["Si", 0.3333, 0.0, 0.4294], ["Si", 0.1667, 0.1667, 0.4294], ["Si", 0.3333, 0.5, 0.4294], ["Si", 0.5, 0.8333, 0.4294], ["Si", 0.5, 0.3333, 0.4294], ["Si", 0.6667, 0.6667, 0.4294], ["Si", 0.8333, 0.0, 0.4294], ["Si", 0.6667, 0.1667, 0.4294], ["Si", 0.8333, 0.5, 0.4294], ["Si", 0.0, 0.8333, 0.4294], ["Si", 0.0, 0.3333, 0.4294], ["C", 1.0, 0.5, 0.416], ["C", 0.1667, 0.8333, 0.416], ["C", 0.0, 0.0, 0.416], ["C", 0.1667, 0.3333, 0.416], ["C", 0.3333, 0.6667, 0.416], ["C", 0.3333, 0.1667, 0.416], ["C", 0.5, 0.5, 0.416], ["C", 0.6667, 0.8333, 0.416], ["C", 0.5, 1.0, 0.416], ["C", 0.6667, 0.3333, 0.416], ["C", 0.8333, 0.6667, 0.416], ["C", 0.8333, 0.1667, 0.416], ["Si", 1.0, 0.5, 0.375], ["Si", 0.1667, 0.8333, 0.375], ["Si", 0.0, 0.0, 0.375], ["Si", 0.1667, 0.3333, 0.375], ["Si", 0.3333, 0.6667, 0.375], ["Si", 0.3333, 0.1667, 0.375], ["Si", 0.5, 0.5, 0.375], ["Si", 0.6667, 0.8333, 0.375], ["Si", 0.5, 1.0, 0.375], ["Si", 0.6667, 0.3333, 0.375], ["Si", 0.8333, 0.6667, 0.375], ["Si", 0.8333, 0.1667, 0.375], ["C", 0.1667, 0.6667, 0.3613], ["C", 0.3333, 0.0, 0.3613], ["C", 0.1667, 0.1667, 0.3613], ["C", 0.3333, 0.5, 0.3613], ["C", 0.5, 0.8333, 0.3613], ["C", 0.5, 0.3333, 0.3613], ["C", 0.6667, 0.6667, 0.3613], ["C", 0.8333, 0.0, 0.3613], ["C", 0.6667, 0.1667, 0.3613], ["C", 0.8333, 0.5, 0.3613], ["C", 0.0, 0.8333, 0.3613], ["C", 0.0, 0.3333, 0.3613], ["H", 0.1667, 0.6667, 0.3382], ["H", 0.3333, 0.0, 0.3382], ["H", 0.1667, 0.1667, 0.3382], ["H", 0.3333, 0.5, 0.3382], ["H", 0.5, 0.8333, 0.3382], ["H", 0.5, 0.3333, 0.3382], ["H", 0.6667, 0.6667, 0.3382], ["H", 0.8333, 0.0, 0.3382], ["H", 0.6667, 0.1667, 0.3382], ["H", 0.8333, 0.5, 0.3382], ["H", 0.0, 0.8333, 0.3382], ["H", 0.0, 0.3333, 0.3382], ["Si", 0.999, 0.5001, 0.9987], ["Si", 0.1661, 0.832, 0.0002], ["Si", 0.0032, 0.0014, 0.0007], ["Si", 0.164, 0.3323, 0.9977], ["Si", 0.3339, 0.6691, 1.0], ["Si", 0.3354, 0.1686, 0.0003], ["Si", 0.4981, 0.5026, 0.0001], ["Si", 0.669, 0.837, 0.0002], ["Si", 0.4985, 0.0004, 0.9995], ["Si", 0.6664, 0.3349, 0.0002], ["Si", 0.8334, 0.6675, 0.0007], ["Si", 0.8305, 0.1646, 0.0006], ["C", 0.1659, 0.6655, 0.0134], ["C", 0.3323, 0.9997, 0.0135], ["C", 0.1684, 0.1693, 0.0133], ["C", 0.3306, 0.4999, 0.0126], ["C", 0.5013, 0.8355, 0.0134], ["C", 0.5007, 0.3366, 0.0136], ["C", 0.6664, 0.6682, 0.0135], ["C", 0.8351, 0.0002, 0.0139], ["C", 0.6641, 0.1669, 0.0135], ["C", 0.8336, 0.5006, 0.0134], ["C", 0.0003, 0.8331, 0.0137], ["C", 0.9992, 0.3338, 0.0126], ["Si", 0.1663, 0.6661, 0.0543], ["Si", 0.3331, 0.9998, 0.0544], ["Si", 0.167, 0.1675, 0.0542], ["Si", 0.3324, 0.4995, 0.054], ["Si", 0.5003, 0.8339, 0.0544], ["Si", 0.5002, 0.3341, 0.0545], ["Si", 0.6665, 0.6669, 0.0545], ["Si", 0.8337, 1.0, 0.0546], ["Si", 0.666, 0.1666, 0.0544], ["Si", 0.8336, 0.4999, 0.0544], ["Si", 0.0002, 0.8333, 0.0546], ["Si", 0.0003, 0.3338, 0.0539], ["C", 0.1667, 0.5, 0.068], ["C", 0.3333, 0.8333, 0.068], ["C", 0.1667, 1.0, 0.068], ["C", 0.3333, 0.3333, 0.068], ["C", 0.5, 0.6667, 0.068], ["C", 0.5, 0.1667, 0.068], ["C", 0.6667, 0.5, 0.068], ["C", 0.8333, 0.8333, 0.068], ["C", 0.6667, 1.0, 0.068], ["C", 0.8333, 0.3333, 0.068], ["C", 0.0, 0.6667, 0.068], ["C", 0.0, 0.1667, 0.068], ["Si", 0.1667, 0.5, 0.1089], ["Si", 0.3333, 0.8333, 0.1089], ["Si", 0.1667, 1.0, 0.1089], ["Si", 0.3333, 0.3333, 0.1089], ["Si", 0.5, 0.6667, 0.1089], ["Si", 0.5, 0.1667, 0.1089], ["Si", 0.6667, 0.5, 0.1089], ["Si", 0.8333, 0.8333, 0.1089], ["Si", 0.6667, 1.0, 0.1089], ["Si", 0.8333, 0.3333, 0.1089], ["Si", 0.0, 0.6667, 0.1089], ["Si", 0.0, 0.1667, 0.1089], ["C", 0.1667, 0.6667, 0.1226], ["C", 0.3333, 0.0, 0.1226], ["C", 0.1667, 0.1667, 0.1226], ["C", 0.3333, 0.5, 0.1226], ["C", 0.5, 0.8333, 0.1226], ["C", 0.5, 0.3333, 0.1226], ["C", 0.6667, 0.6667, 0.1226], ["C", 0.8333, 0.0, 0.1226], ["C", 0.6667, 0.1667, 0.1226], ["C", 0.8333, 0.5, 0.1226], ["C", 0.0, 0.8333, 0.1226], ["C", 0.0, 0.3333, 0.1226], ["Si", 0.1667, 0.6667, 0.1634], ["Si", 0.3333, 0.0, 0.1634], ["Si", 0.1667, 0.1667, 0.1634], ["Si", 0.3333, 0.5, 0.1634], ["Si", 0.5, 0.8333, 0.1634], ["Si", 0.5, 0.3333, 0.1634], ["Si", 0.6667, 0.6667, 0.1634], ["Si", 0.8333, 0.0, 0.1634], ["Si", 0.6667, 0.1667, 0.1634], ["Si", 0.8333, 0.5, 0.1634], ["Si", 0.0, 0.8333, 0.1634], ["Si", 0.0, 0.3333, 0.1634], ["C", 1.0, 0.5, 0.1769], ["C", 0.1667, 0.8333, 0.1769], ["C", 0.0, 0.0, 0.1769], ["C", 0.1667, 0.3333, 0.1769], ["C", 0.3333, 0.6667, 0.1769], ["C", 0.3333, 0.1667, 0.1769], ["C", 0.5, 0.5, 0.1769], ["C", 0.6667, 0.8333, 0.1769], ["C", 0.5, 1.0, 0.1769], ["C", 0.6667, 0.3333, 0.1769], ["C", 0.8333, 0.6667, 0.1769], ["C", 0.8333, 0.1667, 0.1769], ["Si", 1.0, 0.5, 0.2179], ["Si", 0.1667, 0.8333, 0.2179], ["Si", 0.0, 0.0, 0.2179], ["Si", 0.1667, 0.3333, 0.2179], ["Si", 0.3333, 0.6667, 0.2179], ["Si", 0.3333, 0.1667, 0.2179], ["Si", 0.5, 0.5, 0.2179], ["Si", 0.6667, 0.8333, 0.2179], ["Si", 0.5, 1.0, 0.2179], ["Si", 0.6667, 0.3333, 0.2179], ["Si", 0.8333, 0.6667, 0.2179], ["Si", 0.8333, 0.1667, 0.2179], ["C", 0.1667, 0.6667, 0.2315], ["C", 0.3333, 0.0, 0.2315], ["C", 0.1667, 0.1667, 0.2315], ["C", 0.3333, 0.5, 0.2315], ["C", 0.5, 0.8333, 0.2315], ["C", 0.5, 0.3333, 0.2315], ["C", 0.6667, 0.6667, 0.2315], ["C", 0.8333, 0.0, 0.2315], ["C", 0.6667, 0.1667, 0.2315], ["C", 0.8333, 0.5, 0.2315], ["C", 0.0, 0.8333, 0.2315], ["C", 0.0, 0.3333, 0.2315], ["H", 0.1667, 0.6667, 0.2547], ["H", 0.3333, 0.0, 0.2547], ["H", 0.1667, 0.1667, 0.2547], ["H", 0.3333, 0.5, 0.2547], ["H", 0.5, 0.8333, 0.2547], ["H", 0.5, 0.3333, 0.2547], ["H", 0.6667, 0.6667, 0.2547], ["H", 0.8333, 0.0, 0.2547], ["H", 0.6667, 0.1667, 0.2547], ["H", 0.8333, 0.5, 0.2547], ["H", 0.0, 0.8333, 0.2547], ["H", 0.0, 0.3333, 0.2547], ["O", 0.8332, 0.665, 0.9648], ["O", 0.7911, 0.9238, 0.8079], ["O", 0.6866, 0.5256, 0.6804], ["Sc", 0.9976, 0.6718, 0.9381], ["O", 0.9774, 0.4506, 0.7887], ["O", 0.1496, 0.064, 0.8647], ["O", 0.661, 0.3385, 0.9644], ["Sc", 0.4714, 0.8392, 0.6577], ["O", 0.6614, 0.1332, 0.7952], ["O", 0.7298, 0.2879, 0.8505], ["O", 0.6714, 0.2015, 0.909], ["O", 0.4069, 0.0922, 0.82], ["Sc", 0.958, 0.9487, 0.8381], ["O", 0.3063, 0.8699, 0.8578], ["O", 0.1625, 0.8172, 0.9647], ["O", 0.8419, 0.3509, 0.678], ["O", 0.8247, 0.6694, 0.6286], ["O", 0.3326, 0.6753, 0.6279], ["O", 0.88, 0.9464, 0.7435], ["Sc", 0.06, 0.6356, 0.7623], ["O", 0.0108, 0.9997, 0.9653], ["Sc", 0.6708, 0.3622, 0.885], ["Sc", 0.2823, 0.6837, 0.8741], ["O", 0.5089, 0.0087, 0.6291], ["O", 0.0869, 0.263, 0.7447], ["Sc", 0.5217, 0.1978, 0.7811], ["La", 0.1382, 0.0674, 0.7488], ["O", 0.6806, 0.6891, 0.9176], ["O", 0.782, 0.839, 0.8632], ["La", 0.9192, 0.5236, 0.8323], ["La", 0.25, 0.5558, 0.8029], ["O", 0.4057, 0.6426, 0.8455], ["Sc", 0.8229, 0.7044, 0.8853], ["O", 0.5022, 0.5167, 0.9641], ["La", 0.4351, 0.3326, 0.6719], ["O", 0.9928, 0.5035, 0.9629], ["Sc", 0.6596, 0.6787, 0.6556], ["O", 0.6206, 0.3517, 0.7491], ["La", 0.1925, 0.1742, 0.9303], ["O", 0.5929, 0.831, 0.7336], ["O", 0.662, 0.004, 0.6756], ["Sc", 0.2079, 0.9018, 0.8217], ["Sc", 0.7678, 0.9933, 0.7127], ["O", 0.4865, 0.9978, 0.9637], ["Sc", 0.4108, 0.6477, 0.719], ["O", 0.3332, 0.8445, 0.69], ["Sc", 0.8487, 0.0234, 0.6526], ["O", 0.4751, 0.3591, 0.7971], ["O", 0.3272, 0.1664, 0.6315], ["Sc", 0.1688, 0.5014, 0.6476], ["O", 0.553, 0.2022, 0.6904], ["O", 0.8171, 0.1521, 0.9659], ["O", 0.5007, 0.6444, 0.7853], ["La", 0.2906, 0.2419, 0.8299], ["O", 0.1707, 0.3406, 0.6289], ["O", 0.9864, 0.8425, 0.9133], ["O", 0.1578, 0.3239, 0.9621], ["Sc", 0.6744, 0.1834, 0.6556], ["Sc", 0.1369, 0.676, 0.7052], ["La", 0.9118, 0.2093, 0.781], ["O", 0.9607, 0.1414, 0.6873], ["O", 0.1715, 0.51, 0.6905], ["Sc", 0.5099, 0.1671, 0.9369], ["O", 0.9328, 0.5176, 0.7274], ["O", 0.817, 0.8506, 0.6809], ["O", 0.7039, 0.5353, 0.8578], ["O", 0.152, 0.7265, 0.8006], ["Sc", 0.6561, 0.5032, 0.9401], ["O", 0.2607, 0.1005, 0.6994], ["Sc", 0.3269, 0.8347, 0.9367], ["O", 0.6755, 0.3425, 0.6294], ["Sc", 0.74, 0.3346, 0.7177], ["O", 0.3468, 0.1742, 0.9651], ["O", 0.7457, 0.66, 0.7658], ["O", 0.8256, 0.1683, 0.6277], ["Sc", 0.8552, 0.9107, 0.9356], ["La", 0.8428, 0.7056, 0.7179], ["Sc", 0.8508, 0.5223, 0.6549], ["O", 0.1548, 0.7149, 0.9078], ["O", 0.4276, 0.7586, 0.9092], ["La", 0.6137, 0.6644, 0.8309], ["O", 0.4904, 0.6795, 0.6775], ["La", 0.1169, 0.9399, 0.6601], ["O", 0.1161, 0.0167, 0.8044], ["Sc", 0.7005, 0.821, 0.7698], ["O", 0.992, 0.0042, 0.6272], ["O", 0.8243, 0.5255, 0.9106], ["Sc", 0.1695, 0.9025, 0.8862], ["Sc", 0.3939, 0.0348, 0.7126], ["O", 0.3673, 0.0659, 0.7539], ["O", 0.2318, 0.6413, 0.7443], ["O", 0.4423, 0.4851, 0.7255], ["Sc", 0.5111, 0.6893, 0.9391], ["O", 0.0038, 0.5074, 0.6275], ["O", 0.3262, 0.0138, 0.9157], ["Sc", 0.0123, 0.315, 0.7102], ["O", 0.0835, 0.8085, 0.7351], ["O", 0.001, 0.6948, 0.6783], ["La", 0.9034, 0.2889, 0.929], ["O", 0.5063, 0.5052, 0.6302], ["O", 0.0027, 0.7844, 0.8492], ["La", 0.5854, 0.0562, 0.8402], ["O", 0.952, 0.1034, 0.9167], ["O", 0.805, 0.1932, 0.7309], ["O", 0.6737, 0.8402, 0.9642], ["O", 0.5118, 0.3394, 0.913], ["O", 0.1759, 0.8337, 0.627], ["O", 0.1116, 0.535, 0.8516], ["Sc", 0.5432, 0.4866, 0.7619], ["O", 0.347, 0.6846, 0.9645], ["O", 0.1412, 0.3076, 0.8096], ["O", 0.6648, 0.8407, 0.6286]]}, "structure_after_r2scan": {"lattice_angstrom": [[9.228, 5.328, 0.0], [-9.228, 5.328, 0.0], [0.0, 0.0, 46.222]], "sites_fractional": [["Si", 0.0013, 0.5002, 0.5916], ["Si", 0.1694, 0.8319, 0.5922], ["Si", 0.0001, 0.0002, 0.5919], ["Si", 0.1679, 0.3318, 0.5931], ["Si", 0.3337, 0.6668, 0.5921], ["Si", 0.3323, 0.1645, 0.5955], ["Si", 0.5007, 0.4987, 0.5942], ["Si", 0.6666, 0.8339, 0.5927], ["Si", 0.5, 0.0004, 0.5936], ["Si", 0.6665, 0.3336, 0.5935], ["Si", 0.8347, 0.6682, 0.5929], ["Si", 0.8331, 0.1673, 0.5922], ["C", 0.1675, 0.6654, 0.5784], ["C", 0.335, 0.0012, 0.5798], ["C", 0.1682, 0.1663, 0.5798], ["C", 0.3349, 0.4997, 0.5798], ["C", 0.5004, 0.834, 0.5796], ["C", 0.499, 0.3318, 0.5806], ["C", 0.6667, 0.6668, 0.5799], ["C", 0.8328, 0.0, 0.5791], ["C", 0.6663, 0.1673, 0.5796], ["C", 0.8334, 0.5002, 0.5796], ["C", 0.0012, 0.8334, 0.5793], ["C", 0.001, 0.3327, 0.5793], ["Si", 0.1669, 0.6664, 0.5381], ["Si", 0.334, 0.0009, 0.5389], ["Si", 0.1675, 0.1667, 0.5388], ["Si", 0.3337, 0.4998, 0.5387], ["Si", 0.4999, 0.8335, 0.5385], ["Si", 0.4993, 0.3326, 0.5392], ["Si", 0.6664, 0.6665, 0.5387], ["Si", 0.833, 0.9998, 0.5383], ["Si", 0.6662, 0.1668, 0.5386], ["Si", 0.8331, 0.4999, 0.5385], ["Si", 0.0001, 0.8332, 0.5385], ["Si", 0.0002, 0.333, 0.5384], ["C", 0.1667, 0.5, 0.5249], ["C", 0.3333, 0.8333, 0.5249], ["C", 0.1667, 1.0, 0.5249], ["C", 0.3333, 0.3333, 0.5249], ["C", 0.5, 0.6667, 0.5249], ["C", 0.5, 0.1667, 0.5249], ["C", 0.6667, 0.5, 0.5249], ["C", 0.8333, 0.8333, 0.5249], ["C", 0.6667, 1.0, 0.5249], ["C", 0.8333, 0.3333, 0.5249], ["C", 0.0, 0.6667, 0.5249], ["C", 0.0, 0.1667, 0.5249], ["Si", 0.1667, 0.5, 0.4839], ["Si", 0.3333, 0.8333, 0.4839], ["Si", 0.1667, 1.0, 0.4839], ["Si", 0.3333, 0.3333, 0.4839], ["Si", 0.5, 0.6667, 0.4839], ["Si", 0.5, 0.1667, 0.4839], ["Si", 0.6667, 0.5, 0.4839], ["Si", 0.8333, 0.8333, 0.4839], ["Si", 0.6667, 1.0, 0.4839], ["Si", 0.8333, 0.3333, 0.4839], ["Si", 0.0, 0.6667, 0.4839], ["Si", 0.0, 0.1667, 0.4839], ["C", 0.1667, 0.6667, 0.4703], ["C", 0.3333, 0.0, 0.4703], ["C", 0.1667, 0.1667, 0.4703], ["C", 0.3333, 0.5, 0.4703], ["C", 0.5, 0.8333, 0.4703], ["C", 0.5, 0.3333, 0.4703], ["C", 0.6667, 0.6667, 0.4703], ["C", 0.8333, 0.0, 0.4703], ["C", 0.6667, 0.1667, 0.4703], ["C", 0.8333, 0.5, 0.4703], ["C", 0.0, 0.8333, 0.4703], ["C", 0.0, 0.3333, 0.4703], ["Si", 0.1667, 0.6667, 0.4294], ["Si", 0.3333, 0.0, 0.4294], ["Si", 0.1667, 0.1667, 0.4294], ["Si", 0.3333, 0.5, 0.4294], ["Si", 0.5, 0.8333, 0.4294], ["Si", 0.5, 0.3333, 0.4294], ["Si", 0.6667, 0.6667, 0.4294], ["Si", 0.8333, 0.0, 0.4294], ["Si", 0.6667, 0.1667, 0.4294], ["Si", 0.8333, 0.5, 0.4294], ["Si", 0.0, 0.8333, 0.4294], ["Si", 0.0, 0.3333, 0.4294], ["C", 1.0, 0.5, 0.416], ["C", 0.1667, 0.8333, 0.416], ["C", 0.0, 0.0, 0.416], ["C", 0.1667, 0.3333, 0.416], ["C", 0.3333, 0.6667, 0.416], ["C", 0.3333, 0.1667, 0.416], ["C", 0.5, 0.5, 0.416], ["C", 0.6667, 0.8333, 0.416], ["C", 0.5, 1.0, 0.416], ["C", 0.6667, 0.3333, 0.416], ["C", 0.8333, 0.6667, 0.416], ["C", 0.8333, 0.1667, 0.416], ["Si", 1.0, 0.5, 0.375], ["Si", 0.1667, 0.8333, 0.375], ["Si", 0.0, 0.0, 0.375], ["Si", 0.1667, 0.3333, 0.375], ["Si", 0.3333, 0.6667, 0.375], ["Si", 0.3333, 0.1667, 0.375], ["Si", 0.5, 0.5, 0.375], ["Si", 0.6667, 0.8333, 0.375], ["Si", 0.5, 1.0, 0.375], ["Si", 0.6667, 0.3333, 0.375], ["Si", 0.8333, 0.6667, 0.375], ["Si", 0.8333, 0.1667, 0.375], ["C", 0.1667, 0.6667, 0.3613], ["C", 0.3333, 0.0, 0.3613], ["C", 0.1667, 0.1667, 0.3613], ["C", 0.3333, 0.5, 0.3613], ["C", 0.5, 0.8333, 0.3613], ["C", 0.5, 0.3333, 0.3613], ["C", 0.6667, 0.6667, 0.3613], ["C", 0.8333, 0.0, 0.3613], ["C", 0.6667, 0.1667, 0.3613], ["C", 0.8333, 0.5, 0.3613], ["C", 0.0, 0.8333, 0.3613], ["C", 0.0, 0.3333, 0.3613], ["H", 0.1667, 0.6667, 0.3382], ["H", 0.3333, 0.0, 0.3382], ["H", 0.1667, 0.1667, 0.3382], ["H", 0.3333, 0.5, 0.3382], ["H", 0.5, 0.8333, 0.3382], ["H", 0.5, 0.3333, 0.3382], ["H", 0.6667, 0.6667, 0.3382], ["H", 0.8333, 0.0, 0.3382], ["H", 0.6667, 0.1667, 0.3382], ["H", 0.8333, 0.5, 0.3382], ["H", 0.0, 0.8333, 0.3382], ["H", 0.0, 0.3333, 0.3382], ["Si", 0.9983, 0.4989, 0.9988], ["Si", 0.1659, 0.8314, 0.0004], ["Si", 0.0017, 0.9998, 0.0006], ["Si", 0.1637, 0.3315, 0.9976], ["Si", 0.3333, 0.668, 0.0002], ["Si", 0.3347, 0.167, 0.0004], ["Si", 0.4974, 0.5014, 0.0005], ["Si", 0.668, 0.8361, 0.0002], ["Si", 0.498, 0.9991, 0.9995], ["Si", 0.6656, 0.3336, 0.0003], ["Si", 0.8325, 0.6665, 0.0009], ["Si", 0.8302, 0.1647, 0.0], ["C", 0.1655, 0.6647, 0.0134], ["C", 0.3321, 0.9988, 0.0136], ["C", 0.1675, 0.1678, 0.0131], ["C", 0.33, 0.4989, 0.0127], ["C", 0.5008, 0.8346, 0.0134], ["C", 0.4999, 0.3354, 0.0137], ["C", 0.6658, 0.6676, 0.0135], ["C", 0.8344, 0.0002, 0.0136], ["C", 0.6639, 0.166, 0.0133], ["C", 0.8329, 0.4996, 0.0135], ["C", 0.9998, 0.8324, 0.0137], ["C", 0.9988, 0.3329, 0.0125], ["Si", 0.1662, 0.6658, 0.0543], ["Si", 0.333, 0.9996, 0.0544], ["Si", 0.1668, 0.1672, 0.0541], ["Si", 0.3321, 0.4993, 0.054], ["Si", 0.5003, 0.8338, 0.0544], ["Si", 0.5, 0.3338, 0.0545], ["Si", 0.6665, 0.6668, 0.0545], ["Si", 0.8335, 0.9999, 0.0544], ["Si", 0.6658, 0.1664, 0.0543], ["Si", 0.8334, 0.4996, 0.0544], ["Si", 0.0001, 0.8331, 0.0545], ["Si", 0.0001, 0.3335, 0.0538], ["C", 0.1667, 0.5, 0.068], ["C", 0.3333, 0.8333, 0.068], ["C", 0.1667, 1.0, 0.068], ["C", 0.3333, 0.3333, 0.068], ["C", 0.5, 0.6667, 0.068], ["C", 0.5, 0.1667, 0.068], ["C", 0.6667, 0.5, 0.068], ["C", 0.8333, 0.8333, 0.068], ["C", 0.6667, 1.0, 0.068], ["C", 0.8333, 0.3333, 0.068], ["C", 0.0, 0.6667, 0.068], ["C", 0.0, 0.1667, 0.068], ["Si", 0.1667, 0.5, 0.1089], ["Si", 0.3333, 0.8333, 0.1089], ["Si", 0.1667, 1.0, 0.1089], ["Si", 0.3333, 0.3333, 0.1089], ["Si", 0.5, 0.6667, 0.1089], ["Si", 0.5, 0.1667, 0.1089], ["Si", 0.6667, 0.5, 0.1089], ["Si", 0.8333, 0.8333, 0.1089], ["Si", 0.6667, 1.0, 0.1089], ["Si", 0.8333, 0.3333, 0.1089], ["Si", 0.0, 0.6667, 0.1089], ["Si", 0.0, 0.1667, 0.1089], ["C", 0.1667, 0.6667, 0.1226], ["C", 0.3333, 0.0, 0.1226], ["C", 0.1667, 0.1667, 0.1226], ["C", 0.3333, 0.5, 0.1226], ["C", 0.5, 0.8333, 0.1226], ["C", 0.5, 0.3333, 0.1226], ["C", 0.6667, 0.6667, 0.1226], ["C", 0.8333, 0.0, 0.1226], ["C", 0.6667, 0.1667, 0.1226], ["C", 0.8333, 0.5, 0.1226], ["C", 0.0, 0.8333, 0.1226], ["C", 0.0, 0.3333, 0.1226], ["Si", 0.1667, 0.6667, 0.1634], ["Si", 0.3333, 0.0, 0.1634], ["Si", 0.1667, 0.1667, 0.1634], ["Si", 0.3333, 0.5, 0.1634], ["Si", 0.5, 0.8333, 0.1634], ["Si", 0.5, 0.3333, 0.1634], ["Si", 0.6667, 0.6667, 0.1634], ["Si", 0.8333, 0.0, 0.1634], ["Si", 0.6667, 0.1667, 0.1634], ["Si", 0.8333, 0.5, 0.1634], ["Si", 0.0, 0.8333, 0.1634], ["Si", 0.0, 0.3333, 0.1634], ["C", 1.0, 0.5, 0.1769], ["C", 0.1667, 0.8333, 0.1769], ["C", 0.0, 0.0, 0.1769], ["C", 0.1667, 0.3333, 0.1769], ["C", 0.3333, 0.6667, 0.1769], ["C", 0.3333, 0.1667, 0.1769], ["C", 0.5, 0.5, 0.1769], ["C", 0.6667, 0.8333, 0.1769], ["C", 0.5, 1.0, 0.1769], ["C", 0.6667, 0.3333, 0.1769], ["C", 0.8333, 0.6667, 0.1769], ["C", 0.8333, 0.1667, 0.1769], ["Si", 1.0, 0.5, 0.2179], ["Si", 0.1667, 0.8333, 0.2179], ["Si", 0.0, 0.0, 0.2179], ["Si", 0.1667, 0.3333, 0.2179], ["Si", 0.3333, 0.6667, 0.2179], ["Si", 0.3333, 0.1667, 0.2179], ["Si", 0.5, 0.5, 0.2179], ["Si", 0.6667, 0.8333, 0.2179], ["Si", 0.5, 1.0, 0.2179], ["Si", 0.6667, 0.3333, 0.2179], ["Si", 0.8333, 0.6667, 0.2179], ["Si", 0.8333, 0.1667, 0.2179], ["C", 0.1667, 0.6667, 0.2315], ["C", 0.3333, 0.0, 0.2315], ["C", 0.1667, 0.1667, 0.2315], ["C", 0.3333, 0.5, 0.2315], ["C", 0.5, 0.8333, 0.2315], ["C", 0.5, 0.3333, 0.2315], ["C", 0.6667, 0.6667, 0.2315], ["C", 0.8333, 0.0, 0.2315], ["C", 0.6667, 0.1667, 0.2315], ["C", 0.8333, 0.5, 0.2315], ["C", 0.0, 0.8333, 0.2315], ["C", 0.0, 0.3333, 0.2315], ["H", 0.1667, 0.6667, 0.2547], ["H", 0.3333, 0.0, 0.2547], ["H", 0.1667, 0.1667, 0.2547], ["H", 0.3333, 0.5, 0.2547], ["H", 0.5, 0.8333, 0.2547], ["H", 0.5, 0.3333, 0.2547], ["H", 0.6667, 0.6667, 0.2547], ["H", 0.8333, 0.0, 0.2547], ["H", 0.6667, 0.1667, 0.2547], ["H", 0.8333, 0.5, 0.2547], ["H", 0.0, 0.8333, 0.2547], ["H", 0.0, 0.3333, 0.2547], ["O", 0.8313, 0.6637, 0.965], ["O", 0.7863, 0.8882, 0.8074], ["O", 0.6914, 0.5213, 0.6796], ["Sc", 0.9966, 0.6714, 0.939], ["O", 0.9707, 0.4173, 0.7901], ["O", 0.1489, 0.0533, 0.8639], ["O", 0.6587, 0.3366, 0.9645], ["Sc", 0.4781, 0.8291, 0.6571], ["O", 0.6507, 0.0937, 0.7984], ["O", 0.7035, 0.2832, 0.8489], ["O", 0.6685, 0.1991, 0.9077], ["O", 0.3993, 0.0682, 0.82], ["Sc", 0.9598, 0.9346, 0.8375], ["O", 0.2981, 0.8506, 0.8585], ["O", 0.1631, 0.8178, 0.9647], ["O", 0.839, 0.3394, 0.6774], ["O", 0.8315, 0.6661, 0.6287], ["O", 0.3309, 0.6671, 0.6281], ["O", 0.8861, 0.9304, 0.7448], ["Sc", 0.0529, 0.6028, 0.7636], ["O", 0.0063, 0.9959, 0.9651], ["Sc", 0.6633, 0.3622, 0.8854], ["Sc", 0.2612, 0.6582, 0.8752], ["O", 0.509, 0.0007, 0.6293], ["O", 0.0969, 0.257, 0.7485], ["Sc", 0.5089, 0.1518, 0.7801], ["La", 0.1559, 0.0655, 0.7514], ["O", 0.679, 0.6875, 0.9177], ["O", 0.7885, 0.8437, 0.8646], ["La", 0.9192, 0.5034, 0.8343], ["La", 0.2447, 0.5078, 0.7961], ["O", 0.365, 0.6071, 0.8427], ["Sc", 0.8233, 0.7009, 0.8858], ["O", 0.5014, 0.5146, 0.9644], ["La", 0.4403, 0.3249, 0.6706], ["O", 0.9921, 0.5025, 0.9629], ["Sc", 0.6665, 0.6729, 0.6545], ["O", 0.6278, 0.319, 0.7518], ["La", 0.1881, 0.1668, 0.9311], ["O", 0.5985, 0.7991, 0.7335], ["O", 0.6658, 0.9959, 0.6764], ["Sc", 0.2015, 0.8717, 0.8217], ["Sc", 0.7733, 0.9753, 0.7133], ["O", 0.4862, 0.9955, 0.9636], ["Sc", 0.4127, 0.6238, 0.7172], ["O", 0.3373, 0.8243, 0.6902], ["Sc", 0.8556, 0.0247, 0.6536], ["O", 0.3943, 0.271, 0.7833], ["O", 0.3267, 0.1605, 0.6312], ["Sc", 0.1682, 0.4943, 0.6485], ["O", 0.5547, 0.1913, 0.6902], ["O", 0.8177, 0.1552, 0.9652], ["O", 0.5064, 0.5976, 0.7874], ["La", 0.289, 0.2207, 0.8288], ["O", 0.1708, 0.3383, 0.6287], ["O", 0.9861, 0.8411, 0.9136], ["O", 0.1589, 0.3227, 0.962], ["Sc", 0.6735, 0.1737, 0.6551], ["Sc", 0.1427, 0.6596, 0.7068], ["La", 0.8946, 0.1706, 0.7828], ["O", 0.9657, 0.1357, 0.6891], ["O", 0.1838, 0.4957, 0.6918], ["Sc", 0.5093, 0.1639, 0.9371], ["O", 0.9476, 0.4766, 0.7275], ["O", 0.8254, 0.8459, 0.6805], ["O", 0.6909, 0.5346, 0.858], ["O", 0.1478, 0.6883, 0.8029], ["Sc", 0.6555, 0.5014, 0.9407], ["O", 0.2577, 0.0795, 0.6998], ["Sc", 0.3262, 0.8298, 0.937], ["O", 0.6735, 0.3353, 0.6295], ["Sc", 0.7434, 0.31, 0.7184], ["O", 0.3458, 0.1698, 0.9651], ["O", 0.7437, 0.6232, 0.7615], ["O", 0.8271, 0.1627, 0.6278], ["Sc", 0.8508, 0.9083, 0.9353], ["La", 0.8509, 0.6967, 0.7167], ["Sc", 0.852, 0.511, 0.6545], ["O", 0.1534, 0.7144, 0.9093], ["O", 0.417, 0.7398, 0.9085], ["La", 0.5992, 0.6721, 0.836], ["O", 0.4959, 0.6678, 0.6768], ["La", 0.113, 0.927, 0.6599], ["O", 0.1142, 0.9891, 0.8039], ["Sc", 0.7027, 0.7825, 0.7693], ["O", 0.9935, 0.0003, 0.6274], ["O", 0.8198, 0.5242, 0.9107], ["Sc", 0.169, 0.8954, 0.8868], ["Sc", 0.3962, 0.0163, 0.7106], ["O", 0.3677, 0.0208, 0.7521], ["O", 0.2336, 0.6112, 0.7467], ["O", 0.4441, 0.4591, 0.7232], ["Sc", 0.5077, 0.6825, 0.9396], ["O", 0.006, 0.5014, 0.6274], ["O", 0.3294, 0.0107, 0.915], ["Sc", 0.0216, 0.3088, 0.7141], ["O", 0.0797, 0.7702, 0.7368], ["O", 0.007, 0.6764, 0.6794], ["La", 0.9064, 0.2918, 0.928], ["O", 0.5091, 0.5003, 0.6298], ["O", 0.0007, 0.7709, 0.8496], ["La", 0.5736, 0.0459, 0.8449], ["O", 0.9504, 0.1014, 0.9161], ["O", 0.804, 0.1677, 0.7322], ["O", 0.6708, 0.8378, 0.9641], ["O", 0.508, 0.3372, 0.9135], ["O", 0.1751, 0.8274, 0.6269], ["O", 0.0638, 0.4957, 0.866], ["Sc", 0.5352, 0.446, 0.7597], ["O", 0.3463, 0.6824, 0.9646], ["O", 0.1158, 0.2657, 0.8129], ["O", 0.6668, 0.8369, 0.6289]]}, "definitions": "The barrier for holes is the channel's valence edge less the insulator's, and that for electrons is the insulator's conduction edge less the channel's. By our own rule, the glass's valence edge passes over one filled level for every 20 anions, which in oxides usually puts it 0.2 to 0.7 eV under the highest, and with nitrogen can put it further. Its conduction edge passes over up to as many empty levels that are spread over fewer than ten atoms.", "run_times": ["r²SCAN and HSE06 on the channel's crystal (8 atoms): 8 s on 16 vCPUs (Intel Xeon).", "melt, quench and vibrations of the glass with PET-MAD, 6 runs (100 atoms): 1,862 to 2,457 s each on 4 vCPUs (AMD EPYC).", "r²SCAN relaxation of the glass in the DFT code, 6 runs (100 atoms): 125 to 607 s each on 16 vCPUs (AMD EPYC, Intel Xeon).", "levels of the glass in the DFT code, once with HSE06 and twice with dielectric-dependent PBE0, 6 runs (100 atoms): 281 to 528 s each on 16 vCPUs (AMD EPYC).", "melt and quench of the insulator on the channel with PET-MAD, 10 runs (280 atoms): 699 to 2,310 s each on 16 vCPUs (AMD EPYC, Intel Xeon).", "r²SCAN relaxation of the stack in the DFT code, 10 runs (376 atoms): 178 to 380 s each on 16 vCPUs (AMD EPYC, Intel Xeon)."]}